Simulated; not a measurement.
{"material": "amorphous Zr₇₅Al₁₈Ta₇ oxide", "family": "amorphous high-κ oxides", "design": {"base": "Zr", "second": "Ta", "second_percent": 7, "third": "Al", "third_percent": 18, "fourth": null, "fourth_percent": 0, "nitrogen": 0}, "nominal_atomic_percent": {"Al": 6.11, "O": 66.04, "Ta": 2.38, "Zr": 25.47}, "method": "The learned potential PET-MAD-S 1.6 cooled 6 melts of about 99 atoms (starting temperature 3400 to 3800 K) at 74 to 250 K/ps, with its pressure corrected to DFT's, to 45% of their starting temperature, and then to 300 K in a few ps. r²SCAN+rVV10 then relaxed each glass's atoms and volume at 0 K. Springs kept the hot anions from pairing. So fast a quench leaves more disorder than a real glass has, and the composition may really crystallise or unmix. VASP then calculated the cells in r²SCAN+rVV10 at one k-point, without spin. A cell counts as relaxed if no force is over 0.15 eV/Å. A learned potential proposes how the ions follow a strain or a field, and directions in which it slides are pinned. That can leave one cell's modulus a fifth too high. The moduli are Voigt's averages, an upper bound. Neighbours are counted within 1.32 times the cation's usual distance to its three nearest anions, and their means are over the cations. The mean bond length averages each kind of bond's median. The formation energy is from the elements' crystals and molecules, whose runs had their own cutoff and k-meshes, with no correction. The electrons' responses are plain r²SCAN's. The spectrum is of independent electrons on a finer mesh, with the empty bands raised by HSE06's shift. Tauc's line is fitted where α is 30,000 to 200,000 per cm, and no gap is given where it ends well below the cells' lowest transitions. The index is at 633 nm, from ε∞ in a finite field, with that spectrum's dispersion.", "check_against_measurements": {"summary": "Against measurements on dense films and bulk glasses of oxides and oxynitrides, this method's mean error, and its root-mean-square error in a change, were: density 1% low and 5% (45 cases); Young's modulus 18% low and 21% (29 cases); index 1% high and 3% (34 cases); dielectric constant κ 3% low and 37% (76 cases); Tauc gap 13% low and 23% (31 cases, and 1 with no value). Over amorphous materials of all sorts, they were 1% high and 2% for 50 bond lengths, and 1% high and 13% for 53 coordination numbers. No formation energy or thermal conductivity was compared.", "properties": {"density": {"bar": "met", "least_change_taken_as_resolved": "12%"}, "Young's modulus": {"bar": "missed, with an error in a change of 21% (23% among films), against a bar of 11% and 64% for predicting no change", "least_change_taken_as_resolved": "26%"}, "refractive index": {"bar": "missed, with an error in a change of 4.1% among films, against a bar of 3.5% and 19% for predicting no change", "least_change_taken_as_resolved": "7%"}, "dielectric constant κ": {"bar": "missed, with an error in a change of 37% (45% among films), against a bar of 15% and 90% for predicting no change", "least_change_taken_as_resolved": "57%"}, "Tauc gap": {"bar": "missed, with an error in a change of 23%, against a bar of 9% and 39% for predicting no change", "least_change_taken_as_resolved": "26%"}, "mean bond length": {"bar": "missed, with an error in a change of 2.7% among films, against a bar of 2% and 22% for predicting no change", "least_change_taken_as_resolved": "4%"}, "mean coordination number": {"bar": "missed, with an error in a change of 13% (15% among films), against a bar of 10% and 69% for predicting no change", "least_change_taken_as_resolved": "17%"}}}, "known_limit": "In the comparison with measurements, five of nine films with much La or Zr had a calculated κ of 1.6 to 1.8 times the measured one, though two of LaLuO₃ had a third too little. So a rise in κ that comes from adding either may not be real.", "density_g_per_cm3": {"mean": 5.435, "standard_error": 0.111, "cells": 6}, "youngs_modulus_gpa": {"mean": 133.25, "standard_error": 6.301, "cells": 6}, "refractive_index": {"mean": 2.141, "standard_error": 0.011, "cells": 4}, "static_dielectric_constant": {"mean": 22.17, "standard_error": 0.503, "cells": 4}, "tauc_gap_ev": {"mean": 5.054, "standard_error": 0.031, "cells": 4}, "mean_coordination": {"mean": 6.178, "standard_error": 0.083, "cells": 6}, "mean_bond_length_angstrom": {"mean": 2.084, "standard_error": 0.004, "cells": 6}, "formation_energy_ev_per_atom": {"mean": -3.529, "standard_error": 0.012, "cells": 6}, "reuss_lower_bound_on_youngs_modulus_gpa": 119.22, "neighbours": {"Al": {"O": {"number": 4.389, "median_distance_angstrom": 1.795}}, "O": {"Al": {"number": 0.402, "median_distance_angstrom": 1.795}, "Ta": {"number": 0.216, "median_distance_angstrom": 1.983}, "Zr": {"number": 2.557, "median_distance_angstrom": 2.138}}, "Ta": {"O": {"number": 6.071, "median_distance_angstrom": 1.983}}, "Zr": {"O": {"number": 6.612, "median_distance_angstrom": 2.138}}}, "spectrum": {"note": "Near and below the gap it includes the defect states that so fast a quench leaves.", "photon_energy_ev": [4.1, 4.6, 5.1, 5.6, 6.1, 6.6, 7.1, 7.6, 8.1], "epsilon_2": [0.0, 0.001, 0.076, 0.552, 1.896, 3.52, 4.71, 5.28, 5.457]}, "notes_on_the_results": {"remarks": ["1 of the 6 melts showed Bragg peaks at first, and ended amorphous only when cooled again, faster.", "HSE06's highest filled and lowest empty levels at Γ, which may be a defect's, lie 4.79, 4.97, 4.71, 4.84 eV apart in the cells. It puts the six levels on each side of the gap 1.13 eV further apart, on average, than r²SCAN does.", "Tauc's line is fitted to the cells' mean r²SCAN spectrum of independent electrons, raised by that much, where α is 30,000 to 200,000 cm⁻¹. α first reaches 10,000 cm⁻¹ at 5.20 eV and 100,000 cm⁻¹ at 5.80 eV.", "The cells' own indices are 2.167, 2.112, 2.145, 2.142, and those cells' mean density is 5.494 g/cm³."]}, "run_times": ["melt and quench on the learned potential PET-MAD-S 1.6 (with VASP's single points, to correct its pressure), 6 runs (97 to 103 atoms): 3,567 to 8,578 s each on 4 vCPUs (AMD EPYC, Intel Xeon).", "r²SCAN+rVV10 relaxation in VASP, 6 runs (97 to 103 atoms): 283 to 1,704 s each on 16 vCPUs (AMD EPYC, Intel Xeon).", "r²SCAN response to a field in VASP, 4 runs (97 to 103 atoms): 700 to 1,760 s each on 16 vCPUs (AMD EPYC, Intel Xeon).", "r²SCAN+rVV10 force constants in VASP, 4 runs (97 to 103 atoms): 369 to 607 s each on 16 vCPUs (AMD EPYC).", "r²SCAN+rVV10 elastic constants in VASP, 6 runs (97 to 103 atoms): 564 to 1,498 s each on 16 vCPUs (AMD EPYC, Intel Xeon).", "HSE06 levels in VASP, 4 runs (97 to 103 atoms): 158 to 327 s each on 16 vCPUs (AMD EPYC, Intel Xeon).", "r²SCAN optical spectrum in VASP, 4 runs (97 to 103 atoms): 699 to 1,056 s each on 16 vCPUs (AMD EPYC, Intel Xeon)."]}